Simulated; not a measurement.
{"formula": "Ru2ZrSi", "space_group": "Fm-3m", "property": "electronic permittivity and Born charges", "method": {"name": "HSE06 perturbation theory, with the ions held, on the structure from r²SCAN", "program": "dft", "known_error": "In our tests of HSE06 on 19 crystals without moments, the electronic permittivity was typically 2% from the measured one, and at worst 35% too low."}, "notes": ["The indices and the reflectance, at normal incidence, hold well below the gap and above the vibrations, and the polarisability is by Clausius and Mossotti's relation.", "The structure's stability wasn't tested in HSE06.", "The remaining notes are on the crystal's structure and ground state.", "In an intermetallic compound, boride, carbide or silicide of a transition metal, the gap in r²SCAN can be too wide as well as too narrow."], "caution": "Some of these results are doubtful; see the notes after them.", "values": {"electronic_permittivity": 21.2, "refractive_index": 4.61, "principal_refractive_indices": [4.608, 4.608, 4.608], "birefringence": 0.0, "reflectance_below_the_gap": 0.414, "electronic_polarisability_Å3_per_formula_unit": 12.2, "electronic_permittivity_tensor": [[21.2, 0, 0], [0, 21.2, 0], [0, 0, 21.2]], "born_charges_e": [{"site": "Ru", "mean": -5.11}, {"site": "Zr", "mean": 5.81}, {"site": "Si", "mean": 4.42}]}, "structure": {"cell": {"a": 6.176}, "sites": [["Ru", "8c", 0.25, 0.25, 0.25], ["Zr", "4a", 0, 0, 0], ["Si", "4b", 0.5, 0.5, 0.5]], "relaxed_in": "r²SCAN", "starting_structure": "a calculated one from the Materials Project"}, "ground_state": {"method": "r²SCAN", "program": "dft", "energy_above_hull_meV_per_atom": 0, "magnetic_order": "none"}, "notes_on_the_results": {"notes": ["Where the gap without exact exchange is narrow or closed, as it is here, HSE06's electronic permittivity can be far off."]}, "run_times": {"this_property": ["HSE06 single point (4 atoms, 5×5×5 k-mesh): 8 s on 16 vCPUs (AMD EPYC).", "HSE06 DFPT permittivity and Born charges with their ground state (4 atoms, 5×5×5 k-mesh, 8×8×8 non-uniform k-mesh for the field's response in a reduced basis, 3×3×3 k-mesh for the exact exchange in that response): 66 s on 16 vCPUs (AMD EPYC).", "Together these used 20 vCPU-minutes."]}}